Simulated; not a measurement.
{"formula": "BiCdO2Cl", "space_group": "P2_1/m", "property": "relaxed structure and ground state", "method": {"name": "r²SCAN", "program": "VASP 6.6.1", "in_general": "The crystal is relaxed with density functional theory in VASP, a plane-wave PAW code, using r²SCAN, a meta-GGA functional, with spin. DFT starts from a learned potential's guess (PET-MAD or PET-OMat) where that lies near the starting structure, and from the starting structure too where the guess goes far. A few collinear magnetic orders are tried wherever a moment survives, and the relaxation keeps the starting symmetry unless such an order lowers it. All this is at 0 K, for perfectly ordered crystals, without zero-point energy, spin–orbit coupling, a Hubbard U or long-range dispersion forces. VASP gives the energies, forces and stresses, and our own optimiser moves the atoms and the cell, with the stress corrected for the finite cutoff.", "caveats": ["Spin–orbit coupling, which is left out, may narrow this gap. In our tests on 266 insulators with bismuth, pooled over methods from PBE and r²SCAN to hybrids and G₀W₀, it took 0.45 eV off the gap in the median, and up to 1.7."]}, "values": {"volume_Å3_per_atom": 19.03, "density_g_per_cm3": 6.79, "formation_energy_eV_per_atom": -1.379, "cohesive_energy_eV_per_atom": 3.42, "band_gap_eV": 3.45, "least_direct_gap_eV": 3.57, "magnetic_order": "none"}, "structure": {"cell": {"a": 6.12, "b": 4.159, "c": 7.609, "beta": 100.68}, "sites": [["Bi", "2e", 0.1892, 0.25, 0.4029], ["Cd", "2e", 0.159, 0.25, 0.9052], ["O", "2e", 0.9571, 0.25, 0.5933], ["O", "2e", 0.9886, 0.25, 0.1457], ["Cl", "2e", 0.5382, 0.25, 0.8137]], "relaxed_in": "r²SCAN", "starting_structure": "a measured one from the Crystallography Open Database", "before_relaxation": {"space_group": "P2_1/m", "cell": {"a": 6.059, "b": 4.14, "c": 7.588, "beta": 101.53}, "sites": [["Bi", "2e", 0.1899, 0.25, 0.4046], ["Cd", "2e", 0.1637, 0.25, 0.9092], ["O", "2e", 0.945, 0.25, 0.6], ["O", "2e", 0.987, 0.25, 0.136], ["Cl", "2e", 0.536, 0.25, 0.8182]]}}, "measured": ["Measured at 293 K: a = 6.059 Å, b = 4.140 Å, c = 7.588 Å and β = 101.53° (Kirik et al., Acta Crystallographica C, 2001; COD 2012362). The relaxed volume is 2.0% larger. In the measured cell, the relaxed fractional coordinates put every atom within 0.10 Å of its measured place."], "notes_on_the_results": {"notes": ["Relaxed BiCdO₂Cl: space group P2_1/m, 10 atoms in the primitive cell, 19.03 Å³ per atom, 6.79 g/cm³", "Neighbours: Bi has 4 O (1 at 2.11, 1 at 2.21 and 2 at 2.27 Å) and 2 Cl at 3.29 Å [1 more Cl at 3.44 Å]. Cd has 4 O (3 at 2.27 and 1 at 2.46 Å) and 3 Cl (1 at 2.54 and 2 at 3.30 Å) [1 more Cl at 3.73 Å]. O1 has 3 Bi (1 at 2.21 and 2 at 2.27 Å) and 1 Cd at 2.46 Å. O2 has 1 Bi at 2.11 Å and 3 Cd at 2.27 Å. Cl has 3 Cd (1 at 2.54 and 2 at 3.30 Å) and 2 Bi at 3.29 Å. The shortest Cd–Cd distance is 3.35 Å, Bi–Cd 3.54 Å and Bi–Bi 3.62 Å.", "The strongest bonds, judged by their lengths, form layers, and the shortest contact between those is Bi–Cl at 3.29 Å. The longer bonds between the layers would make it count as three-dimensional if all were about 0.1 Å shorter, so calling it layered says little about how firmly the layers hold.", "Formation energy: −1.379 eV per atom, from rhombohedral Bi (space group R-3m), hcp Cd (space group P6_3/mmc), O₂ molecules and Cl₂ molecules.", "Magnetism: no moments survive from a start with parallel spins.", "Band gap (r²SCAN): 3.45 eV, indirect, from a point near k = (0.28, 0, 0.27) to the zone-boundary point k = (0, 0, 0.5). The least direct gap is 3.57 eV, at the zone-boundary point k = (0, 0, 0.5). Spin–orbit coupling, which is left out, may narrow this gap. In our tests on 266 insulators with bismuth, pooled over methods from PBE and r²SCAN to hybrids and G₀W₀, it took 0.45 eV off the gap in the median, and up to 1.7. Here k is in the reciprocal axes of the conventional cell."]}, "run_times": {"this_calculation": ["VASP, r²SCAN single point (10 atoms, 32 k-points, spin-polarised, light settings): 2.0 min on 4 vCPUs (Intel Xeon).", "The learned potential PET-OMat, finite-difference Hessian to precondition DFT's relaxation, 2 runs (10 atoms): 9 to 12 s each on 4 vCPUs (Intel Xeon).", "VASP, r²SCAN relaxation, 2 runs (10 atoms): 2.2 min (32 k-points, 4 steps) and 3.9 min (100 k-points, 3 steps) on 16 vCPUs.", "VASP, r²SCAN single point with band energies (10 atoms, 48 k-points, bands at 188 k-points): 4.9 min on 16 vCPUs (Intel Xeon).", "Together these used 3.1 vCPU-hours."]}}